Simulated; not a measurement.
{"series": "recombinative desorption, as the site changes (reaction: H* + H* → H₂(g); crystal: Si; face: (001)-2×1; cover of the other sites: none; strain: strained by +3.0% in its plane)", "what_changes": "the site", "about": "These values are gathered from the members' own records, and the series may have further members that aren't given here. A pair of members is compared in the methods that have both. The methods disagree on it if two put it in opposite orders, each by more than any stated margin, and it's otherwise too close to tell if one is within that margin. Signs are counted likewise. A percentage is null where the mean size is within the margin. Agreement between methods doesn't show that they're right.", "quantities": [{"quantity": "the barrier from the lowest earlier minimum on the surface to the saddle, in eV", "methods_and_checks": ["Plane-wave PAW DFT on slabs in the DFT code, with no zero-point terms. A learned potential proposed the structures, r²SCAN+rVV10 converged them, and any other method is a single point on those. This sort of step missed our check against measurements. Against 6 measured barriers to the desorption of H₂ from Si, Ge and diamond, and of HCl and HBr from Ge, with zero-point terms added and the lowest of our mechanisms for each, r²SCAN+rVV10 was off by 0.33 eV on average (15% of their mean size), and too high in 4. On the same structures the error was 0.34 eV (15%) in HSE06-D3(BJ), 0.43 eV (19%) in rev-vdW-DF2, 0.49 eV (21%) in RPBE. Of 8 differences over 0.3 eV between those cases, r²SCAN+rVV10 had the right sign in 8, and was off by 0.63 eV (39%) on average. Most of the references rest on desorption peaks with an assumed prefactor, and are uncertain by about 15%. The largest misses, on diamond, are each for one mechanism. RPBE has no dispersion term, so can put a state that dispersion binds, as it does a large adsorbed molecule, far too high. The methods' agreement is therefore also counted without it."], "members": [{"member": "at neighbouring atoms of two dimers in one row (Si–H and Si–H)", "note": "Its own record lists a doubt. In one of its states a bare dimer is flat, and the methods disagree on what that costs.", "r²SCAN+rVV10": 2.27, "HSE06-D3(BJ)": 2.23, "rev-vdW-DF2": 1.98, "RPBE": 2.01}, {"member": "at the two atoms of one dimer (Si–H and Si–H)", "r²SCAN+rVV10": 2.49, "HSE06-D3(BJ)": 2.46, "rev-vdW-DF2": 2.33, "RPBE": 2.33}], "agreement": {"margin": 0.03, "all methods but RPBE": {"on_each_member's_sign": {"agree": 2, "disagree": 0}, "on_each_pair's_order": {"agree": 1, "disagree": 0}}, "all methods": {"on_each_member's_sign": {"agree": 2, "disagree": 0}, "on_each_pair's_order": {"agree": 1, "disagree": 0}}, "HSE06-D3(BJ) against r²SCAN+rVV10": {"on_each_member's_sign": {"agree": 2, "disagree": 0}, "on_each_pair's_order": {"agree": 1, "disagree": 0}, "mean_difference": -0.035, "mean_absolute_difference_as_percent_of_the_mean_size": 1.5, "mean_absolute_difference_in_changes_between_members_as_percent_of_their_mean_size": 4.5}, "rev-vdW-DF2 against r²SCAN+rVV10": {"on_each_member's_sign": {"agree": 2, "disagree": 0}, "on_each_pair's_order": {"agree": 1, "disagree": 0}, "mean_difference": -0.225, "mean_absolute_difference_as_percent_of_the_mean_size": 9.5, "mean_absolute_difference_in_changes_between_members_as_percent_of_their_mean_size": 59.1}, "RPBE against r²SCAN+rVV10": {"on_each_member's_sign": {"agree": 2, "disagree": 0}, "on_each_pair's_order": {"agree": 1, "disagree": 0}, "mean_difference": -0.21, "mean_absolute_difference_as_percent_of_the_mean_size": 8.8, "mean_absolute_difference_in_changes_between_members_as_percent_of_their_mean_size": 45.5}}}, {"quantity": "the largest rise on the whole way from the reactants to the products, any desorption included, in eV", "methods_and_checks": ["Plane-wave PAW DFT on slabs in the DFT code, with no zero-point terms. A learned potential proposed the structures, r²SCAN+rVV10 converged them, and any other method is a single point on those. This sort of step missed our check against measurements. Against 6 measured barriers to the desorption of H₂ from Si, Ge and diamond, and of HCl and HBr from Ge, with zero-point terms added and the lowest of our mechanisms for each, r²SCAN+rVV10 was off by 0.33 eV on average (15% of their mean size), and too high in 4. On the same structures the error was 0.34 eV (15%) in HSE06-D3(BJ), 0.43 eV (19%) in rev-vdW-DF2, 0.49 eV (21%) in RPBE. Of 8 differences over 0.3 eV between those cases, r²SCAN+rVV10 had the right sign in 8, and was off by 0.63 eV (39%) on average. Most of the references rest on desorption peaks with an assumed prefactor, and are uncertain by about 15%. The largest misses, on diamond, are each for one mechanism. RPBE has no dispersion term, so can put a state that dispersion binds, as it does a large adsorbed molecule, far too high. The methods' agreement is therefore also counted without it."], "members": [{"member": "at neighbouring atoms of two dimers in one row (Si–H and Si–H)", "note": "Its own record lists a doubt. In one of its states a bare dimer is flat, and the methods disagree on what that costs.", "r²SCAN+rVV10": 2.27, "HSE06-D3(BJ)": 2.23, "rev-vdW-DF2": 1.98, "RPBE": 2.01}, {"member": "at the two atoms of one dimer (Si–H and Si–H)", "r²SCAN+rVV10": 2.49, "HSE06-D3(BJ)": 2.46, "rev-vdW-DF2": 2.33, "RPBE": 2.33}], "agreement": {"margin": 0.03, "all methods but RPBE": {"on_each_member's_sign": {"agree": 2, "disagree": 0}, "on_each_pair's_order": {"agree": 1, "disagree": 0}}, "all methods": {"on_each_member's_sign": {"agree": 2, "disagree": 0}, "on_each_pair's_order": {"agree": 1, "disagree": 0}}, "HSE06-D3(BJ) against r²SCAN+rVV10": {"on_each_member's_sign": {"agree": 2, "disagree": 0}, "on_each_pair's_order": {"agree": 1, "disagree": 0}, "mean_difference": -0.035, "mean_absolute_difference_as_percent_of_the_mean_size": 1.5, "mean_absolute_difference_in_changes_between_members_as_percent_of_their_mean_size": 4.5}, "rev-vdW-DF2 against r²SCAN+rVV10": {"on_each_member's_sign": {"agree": 2, "disagree": 0}, "on_each_pair's_order": {"agree": 1, "disagree": 0}, "mean_difference": -0.225, "mean_absolute_difference_as_percent_of_the_mean_size": 9.5, "mean_absolute_difference_in_changes_between_members_as_percent_of_their_mean_size": 59.1}, "RPBE against r²SCAN+rVV10": {"on_each_member's_sign": {"agree": 2, "disagree": 0}, "on_each_pair's_order": {"agree": 1, "disagree": 0}, "mean_difference": -0.21, "mean_absolute_difference_as_percent_of_the_mean_size": 8.8, "mean_absolute_difference_in_changes_between_members_as_percent_of_their_mean_size": 45.5}}}, {"quantity": "the reaction energy, in eV", "methods_and_checks": ["Plane-wave PAW DFT on slabs in the DFT code, with no zero-point terms. A learned potential proposed the structures, r²SCAN+rVV10 converged them, and any other method is a single point on those. This sort of step missed our check against measurements. Against 6 measured barriers to the desorption of H₂ from Si, Ge and diamond, and of HCl and HBr from Ge, with zero-point terms added and the lowest of our mechanisms for each, r²SCAN+rVV10 was off by 0.33 eV on average (15% of their mean size), and too high in 4. On the same structures the error was 0.34 eV (15%) in HSE06-D3(BJ), 0.43 eV (19%) in rev-vdW-DF2, 0.49 eV (21%) in RPBE. Of 8 differences over 0.3 eV between those cases, r²SCAN+rVV10 had the right sign in 8, and was off by 0.63 eV (39%) on average. Most of the references rest on desorption peaks with an assumed prefactor, and are uncertain by about 15%. The largest misses, on diamond, are each for one mechanism. RPBE has no dispersion term, so can put a state that dispersion binds, as it does a large adsorbed molecule, far too high. The methods' agreement is therefore also counted without it."], "members": [{"member": "at neighbouring atoms of two dimers in one row (Si–H and Si–H)", "note": "Its own record lists a doubt. In one of its states a bare dimer is flat, and the methods disagree on what that costs.", "r²SCAN+rVV10": 2.07, "HSE06-D3(BJ)": 1.99, "rev-vdW-DF2": 1.69, "RPBE": 1.59}, {"member": "at the two atoms of one dimer (Si–H and Si–H)", "r²SCAN+rVV10": 2.17, "HSE06-D3(BJ)": 2.11, "rev-vdW-DF2": 1.9, "RPBE": 1.77}], "agreement": {"margin": 0.03, "all methods but RPBE": {"on_each_member's_sign": {"agree": 2, "disagree": 0}, "on_each_pair's_order": {"agree": 1, "disagree": 0}}, "all methods": {"on_each_member's_sign": {"agree": 2, "disagree": 0}, "on_each_pair's_order": {"agree": 1, "disagree": 0}}, "HSE06-D3(BJ) against r²SCAN+rVV10": {"on_each_member's_sign": {"agree": 2, "disagree": 0}, "on_each_pair's_order": {"agree": 1, "disagree": 0}, "mean_difference": -0.07, "mean_absolute_difference_as_percent_of_the_mean_size": 3.3, "mean_absolute_difference_in_changes_between_members_as_percent_of_their_mean_size": 20.0}, "rev-vdW-DF2 against r²SCAN+rVV10": {"on_each_member's_sign": {"agree": 2, "disagree": 0}, "on_each_pair's_order": {"agree": 1, "disagree": 0}, "mean_difference": -0.325, "mean_absolute_difference_as_percent_of_the_mean_size": 15.3, "mean_absolute_difference_in_changes_between_members_as_percent_of_their_mean_size": 110.0}, "RPBE against r²SCAN+rVV10": {"on_each_member's_sign": {"agree": 2, "disagree": 0}, "on_each_pair's_order": {"agree": 1, "disagree": 0}, "mean_difference": -0.44, "mean_absolute_difference_as_percent_of_the_mean_size": 20.8, "mean_absolute_difference_in_changes_between_members_as_percent_of_their_mean_size": 80.0}}}]}